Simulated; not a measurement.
{"material": "amorphous Si₀.₉Er₀.₁O₁.₆₇N₀.₁₉ on GaN", "family": "amorphous insulators on GaN and silicon carbide", "design": {"channel": "GaN", "host": "Si", "guest": "Er", "share": 0.1, "nitrogen": 0.1}, "what": "one cell of amorphous Si₀.₉Er₀.₁O₁.₆₇N₀.₁₉", "formula": "Er4N8O66Si36", "method": "Quenched from the melt with the learned potential PET-MAD, which also gave the vibrations, and relaxed with its cell in r²SCAN (our DFT code). The gap with vibrations is from one snapshot, so its difference from the gap at rest is noisy. A gap is at Γ. It passes over one filled level for every 20 anions, and up to as many empty ones that are spread over fewer than ten atoms. The optical permittivity is from r²SCAN in VASP.", "check_against_measurements": {"summary": "Barriers for holes were compared with 18 photoemission values from three groups, mostly of simple oxides on GaN. A change of insulator within one group's values was 0.63 eV off, against 1.03 eV for predicting no change, but among the metal oxides alone it was hardly better than predicting no change. Barriers for electrons failed the same check (1.6 eV off, no better than no change), and oxynitrides, the interface's own dipole and the other properties are unchecked.", "properties": {"barrier for holes": {"bar": "missed, with an error in a change of 0.63 eV, where 0.5 was allowed and predicting no change gives 1.03", "least_change_taken_as_resolved": "0.65 eV"}}, "failed": {"barrier for electrons": "an error in a change of 1.63 eV, against a bar of 0.50 and 1.60 for predicting no change"}}, "known_limit": "Against 12 measured cases on GaN and SiC, ten of this method's conduction edges were within about 0.8 eV, as often high as low. MgO's was about 3 eV too low, and that of an oxide of Al and Ti 1.5 eV too high. So a change in the barrier for electrons between insulators was no better than predicting none. Where our DFT code holds a lanthanide's 4f shell in the core, it uses pslibrary's PAW files with an added f projector. That projector was set by agreement with VASP, so a repeat in VASP isn't wholly independent.", "caveats": ["The learned potential treated Er as Y. DFT has Er with its 4f shell in the core, so the edges leave out any 4f levels.", "By our own rule, a cell is partly crystallised if its cations' strongest Bragg peak is over half a perfect crystal's. Glassy ones have 0.15 to 0.4 of it, and some lie between.", "The hybrid's gaps of these glasses can miss those of real films by about 2 eV either way. Silica's is 9.9 eV against a measured 8.9 (Afanas'ev and Stesmans, 2000), and MgO's barriers on GaN are 2.3 eV for holes and 0.1 for electrons, against a measured 1.2 and 2.8 (Supardan and colleagues, 2019)."], "quench_ps": 13.8, "partly_crystallised": false, "density_g_cm3": 2.867, "optical_permittivity_zz": 2.428, "gap_ev": {"r2scan": 4.866, "hse06": 5.848, "dielectric_dependent_pbe0": 8.118, "dielectric_dependent_pbe0_with_vibrations": 7.756}, "cations": {"Er": {"anions_around": 6.75, "median_bond_angstrom": 2.383}, "Si": {"anions_around": 4.028, "median_bond_angstrom": 1.63}}, "largest_force_left_ev_angstrom": 0.042, "structure_from_learned_potential": {"lattice_angstrom": [[11.912, 0.0, 0.0], [0.0, 11.912, 0.0], [0.0, 0.0, 11.912]], "sites_fractional": [["Si", 0.7084, 0.3676, 0.4723], ["Si", 0.7024, 0.6401, 0.2718], ["Si", 0.9222, 0.5154, 0.8021], ["Er", 0.1018, 0.4582, 0.2333], ["Si", 0.7297, 0.0765, 0.7623], ["O", 0.401, 0.6876, 0.6226], ["O", 0.8253, 0.6902, 0.2992], ["O", 0.6946, 0.1227, 0.0719], ["Si", 0.7765, 0.6549, 0.7869], ["O", 0.2266, 0.133, 0.8648], ["O", 0.6381, 0.3613, 0.3539], ["O", 0.3509, 0.5009, 0.7387], ["Si", 0.5238, 0.4101, 0.0699], ["O", 0.3006, 0.2585, 0.4146], ["O", 0.3334, 0.0315, 0.4277], ["O", 0.1966, 0.2551, 0.0501], ["O", 0.1489, 0.9146, 0.5221], ["O", 0.3676, 0.7962, 0.0712], ["O", 0.5135, 0.8265, 0.4912], ["Er", 0.4512, 0.1022, 0.8429], ["O", 0.2272, 0.6806, 0.7573], ["Si", 0.8085, 0.8628, 0.6238], ["Er", 0.8835, 0.5312, 0.066], ["Si", 0.4634, 0.8818, 0.0324], ["O", 0.6571, 0.7168, 0.1684], ["O", 0.0373, 0.5739, 0.7535], ["Si", 0.894, 0.2565, 0.8659], ["N", 0.0065, 0.6752, 0.1261], ["O", 0.8069, 0.2882, 0.2341], ["Si", 0.0954, 0.6961, 0.7752], ["O", 0.9012, 0.6525, 0.5073], ["Si", 0.5411, 0.7513, 0.8319], ["Si", 0.4795, 0.3427, 0.868], ["O", 0.9729, 0.3669, 0.129], ["O", 0.4193, 0.9911, 0.9708], ["O", 0.489, 0.5203, 0.1416], ["N", 0.6038, 0.1257, 0.7194], ["Si", 0.6321, 0.7982, 0.4309], ["O", 0.9585, 0.445, 0.5468], ["Si", 0.2748, 0.7249, 0.1338], ["O", 0.5226, 0.453, 0.9386], ["Si", 0.0843, 0.6453, 0.0083], ["O", 0.5526, 0.82, 0.9472], ["Si", 0.3054, 0.3358, 0.0446], ["Si", 0.35, 0.6344, 0.7386], ["N", 0.559, 0.2377, 0.9241], ["O", 0.7242, 0.8161, 0.5274], ["O", 0.4659, 0.1811, 0.5436], ["N", 0.0215, 0.3099, 0.3333], ["Si", 0.9901, 0.0288, 0.1131], ["Si", 0.9472, 0.3853, 0.4233], ["O", 0.6255, 0.6686, 0.381], ["O", 0.814, 0.7745, 0.7285], ["O", 0.7386, 0.9095, 0.1016], ["O", 0.2716, 0.4438, 0.1309], ["O", 0.8349, 0.1702, 0.7775], ["Si", 0.0468, 0.9085, 0.618], ["O", 0.2328, 0.3195, 0.6729], ["O", 0.5294, 0.9071, 0.1484], ["O", 0.3436, 0.3388, 0.9126], ["O", 0.0464, 0.5178, 0.984], ["O", 0.0629, 0.7971, 0.6935], ["O", 0.6424, 0.3077, 0.5729], ["N", 0.8481, 0.5966, 0.8985], ["O", 0.7157, 0.0131, 0.8869], ["O", 0.8935, 0.0258, 0.0164], ["O", 0.6586, 0.8761, 0.3208], ["O", 0.3738, 0.4228, 0.537], ["Si", 0.7583, 0.0148, 0.0176], ["Si", 0.9426, 0.2694, 0.2217], ["Si", 0.3122, 0.3973, 0.418], ["N", 0.4623, 0.3118, 0.7265], ["O", 0.5289, 0.8365, 0.7225], ["O", 0.3224, 0.6352, 0.2278], ["O", 0.427, 0.3149, 0.1033], ["O", 0.9642, 0.1386, 0.1895], ["O", 0.0237, 0.2063, 0.8967], ["Si", 0.4518, 0.8132, 0.6107], ["Si", 0.9309, 0.6528, 0.3753], ["Si", 0.2671, 0.9759, 0.536], ["Si", 0.1403, 0.1597, 0.966], ["O", 0.1058, 0.0551, 0.0444], ["O", 0.069, 0.7321, 0.9036], ["O", 0.0278, 0.74, 0.3386], ["O", 0.4001, 0.4396, 0.3207], ["N", 0.8217, 0.5479, 0.7005], ["O", 0.9523, 0.5169, 0.3447], ["O", 0.7997, 0.2789, 0.9619], ["O", 0.9261, 0.887, 0.5597], ["O", 0.7422, 0.4978, 0.4982], ["O", 0.771, 0.9823, 0.6745], ["Si", 0.553, 0.2298, 0.6404], ["Si", 0.6724, 0.2427, 0.011], ["Er", 0.129, 0.1816, 0.7172], ["Si", 0.3457, 0.1562, 0.4883], ["O", 0.4276, 0.6785, 0.8403], ["O", 0.8307, 0.3135, 0.4476], ["O", 0.1985, 0.4583, 0.3853], ["O", 0.3514, 0.9056, 0.6154], ["N", 0.6448, 0.3491, 0.1078], ["O", 0.054, 0.0245, 0.6838], ["O", 0.2178, 0.6483, 0.038], ["Si", 0.7031, 0.3731, 0.2348], ["Si", 0.3721, 0.5108, 0.2103], ["O", 0.9968, 0.9116, 0.1827], ["O", 0.1842, 0.8035, 0.1964], ["Si", 0.0482, 0.7854, 0.2081], ["Si", 0.3471, 0.3867, 0.6663], ["Si", 0.8556, 0.5375, 0.5671], ["Si", 0.6473, 0.8542, 0.1855], ["O", 0.9309, 0.3774, 0.8133], ["O", 0.2594, 0.1067, 0.5927], ["O", 0.6441, 0.6674, 0.8122], ["O", 0.7308, 0.5122, 0.2258]]}, "structure_after_r2scan": {"lattice_angstrom": [[11.991, -0.038, 0.01], [-0.038, 11.499, 0.144], [0.01, 0.144, 11.965]], "sites_fractional": [["Si", 0.7169, 0.3598, 0.4706], ["Si", 0.713, 0.6434, 0.2797], ["Si", 0.9388, 0.5194, 0.8151], ["Er", 0.1037, 0.4683, 0.2404], ["Si", 0.7185, 0.0768, 0.769], ["O", 0.3917, 0.6819, 0.6266], ["O", 0.8317, 0.6995, 0.3126], ["O", 0.7098, 0.136, 0.0665], ["Si", 0.7734, 0.6429, 0.7862], ["O", 0.2238, 0.1251, 0.8596], ["O", 0.6484, 0.3542, 0.3513], ["O", 0.3201, 0.5047, 0.7514], ["Si", 0.5296, 0.415, 0.0729], ["O", 0.2904, 0.2728, 0.4291], ["O", 0.3256, 0.0424, 0.4352], ["O", 0.2102, 0.2357, 0.0495], ["O", 0.1394, 0.9203, 0.5259], ["O", 0.357, 0.7897, 0.0422], ["O", 0.5073, 0.8202, 0.4897], ["Er", 0.4395, 0.1243, 0.8508], ["O", 0.224, 0.7118, 0.7652], ["Si", 0.8005, 0.8653, 0.6262], ["Er", 0.8739, 0.4963, 0.058], ["Si", 0.4634, 0.8737, 0.0221], ["O", 0.6625, 0.7159, 0.1748], ["O", 0.036, 0.5987, 0.7471], ["Si", 0.9012, 0.2589, 0.8651], ["N", 0.0067, 0.6394, 0.1243], ["O", 0.8244, 0.2983, 0.2219], ["Si", 0.0913, 0.7218, 0.7809], ["O", 0.9176, 0.6462, 0.513], ["Si", 0.5412, 0.743, 0.8272], ["Si", 0.4915, 0.3585, 0.8678], ["O", 0.0007, 0.3621, 0.1262], ["O", 0.4303, 0.9955, 0.9661], ["O", 0.4922, 0.522, 0.149], ["N", 0.5915, 0.1272, 0.7286], ["Si", 0.6275, 0.7976, 0.4335], ["O", 0.965, 0.4269, 0.5494], ["Si", 0.2668, 0.7146, 0.1088], ["O", 0.517, 0.4704, 0.9451], ["Si", 0.0744, 0.6298, 0.9983], ["O", 0.5556, 0.8114, 0.9425], ["Si", 0.3167, 0.3221, 0.0491], ["Si", 0.3362, 0.6425, 0.7461], ["N", 0.5765, 0.255, 0.9202], ["O", 0.7176, 0.8198, 0.5292], ["O", 0.4558, 0.1936, 0.5554], ["N", 0.0301, 0.3034, 0.3345], ["Si", 0.9872, 0.0158, 0.1082], ["Si", 0.9513, 0.3738, 0.4241], ["O", 0.6314, 0.6639, 0.386], ["O", 0.8069, 0.7711, 0.729], ["O", 0.7282, 0.9181, 0.1092], ["O", 0.2774, 0.4296, 0.1344], ["O", 0.8231, 0.1732, 0.7926], ["Si", 0.0336, 0.9311, 0.6152], ["O", 0.2458, 0.3145, 0.6685], ["O", 0.5163, 0.8894, 0.1454], ["O", 0.3594, 0.3214, 0.9163], ["O", 0.0288, 0.5091, 0.9444], ["O", 0.0557, 0.8375, 0.7154], ["O", 0.6466, 0.3012, 0.5705], ["N", 0.8409, 0.5891, 0.9021], ["O", 0.7084, 0.0059, 0.891], ["O", 0.8921, 0.0201, 0.0117], ["O", 0.6464, 0.8811, 0.3221], ["O", 0.3709, 0.4478, 0.5421], ["Si", 0.7575, 0.0164, 0.0164], ["Si", 0.9589, 0.2638, 0.22], ["Si", 0.3079, 0.4149, 0.4271], ["N", 0.4717, 0.3366, 0.7267], ["O", 0.5281, 0.8317, 0.7171], ["O", 0.315, 0.6337, 0.2125], ["O", 0.4397, 0.3082, 0.1068], ["O", 0.968, 0.1274, 0.1873], ["O", 0.0262, 0.1999, 0.9012], ["Si", 0.4472, 0.8095, 0.6096], ["Si", 0.937, 0.6475, 0.3805], ["Si", 0.2599, 0.9777, 0.5406], ["Si", 0.143, 0.1474, 0.965], ["O", 0.1049, 0.0376, 0.0421], ["O", 0.0613, 0.7399, 0.9121], ["O", 0.0404, 0.722, 0.3283], ["O", 0.398, 0.4458, 0.3275], ["N", 0.8319, 0.5379, 0.7062], ["O", 0.9505, 0.508, 0.3484], ["O", 0.8169, 0.306, 0.9642], ["O", 0.9173, 0.8903, 0.5603], ["O", 0.756, 0.4913, 0.4997], ["O", 0.7634, 0.9879, 0.6772], ["Si", 0.5505, 0.2372, 0.645], ["Si", 0.6867, 0.2596, 0.0056], ["Er", 0.1261, 0.1949, 0.7199], ["Si", 0.3363, 0.1663, 0.5022], ["O", 0.4239, 0.6751, 0.8418], ["O", 0.8348, 0.2983, 0.4437], ["O", 0.1967, 0.4784, 0.3894], ["O", 0.346, 0.9015, 0.6134], ["N", 0.6575, 0.3638, 0.105], ["O", 0.0313, 0.0603, 0.6589], ["O", 0.2086, 0.6236, 0.0242], ["Si", 0.7145, 0.3746, 0.2347], ["Si", 0.3725, 0.5079, 0.21], ["O", 0.9835, 0.8902, 0.1735], ["O", 0.1736, 0.7949, 0.1645], ["Si", 0.0438, 0.764, 0.195], ["Si", 0.3493, 0.3999, 0.6693], ["Si", 0.8677, 0.5267, 0.5745], ["Si", 0.638, 0.8544, 0.1889], ["O", 0.9506, 0.3727, 0.7996], ["O", 0.2532, 0.1064, 0.6046], ["O", 0.6389, 0.6521, 0.8034], ["O", 0.7458, 0.5158, 0.2314]]}, "run_times": ["r²SCAN and HSE06 on the channel's crystal in our DFT code (4 atoms): 11 s on 16 vCPUs (Intel Xeon).", "melt, quench and vibrations of the glass with PET-MAD, 6 runs (114 atoms): 1,240 to 2,476 s each on 4 vCPUs (AMD EPYC, Intel Xeon).", "r²SCAN relaxation of the glass in our DFT code, 6 runs (114 atoms): 163 to 349 s each on 16 vCPUs (AMD EPYC, Intel Xeon).", "levels of the glass in our DFT code, once with HSE06 and twice with dielectric-dependent PBE0, 6 runs (114 atoms): 225 to 334 s each on 16 vCPUs (AMD EPYC, Intel Xeon).", "melt and quench of the insulator on the channel with PET-MAD, 10 runs (297 atoms): 1,537 to 3,090 s each on 16 vCPUs (AMD EPYC).", "r²SCAN relaxation of the stack in our DFT code, 10 runs (387 atoms): 338 to 2,160 s each on 16 vCPUs (AMD EPYC, Intel Xeon)."]}